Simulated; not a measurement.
{"formula": "SrB6", "space_group": "Pm-3m", "property": "Seebeck coefficient against doping and temperature", "of": {"carriers": "holes"}, "method": {"name": "Boltzmann equation at a constant relaxation time, on r²SCAN's bands with spin–orbit coupling", "program": "The DFT code and BoltzTraP2 26.3.1", "known_error": "In our tests on six undoped semimetals at 300 K, it had the wrong sign in four, and missed the measured coefficients by 9 to 177 μV/K. In later tests with the DFT code on ScAs and WSi₂, whose bands overlap by over 1 eV, it had the right signs, and missed their small coefficients by up to 7 μV/K. In our tests on 18 doped crystals with gaps under 1 eV in r²SCAN, it missed 76 measured coefficients by 24 μV/K in the median, and nine in ten by under 100."}, "notes": ["BoltzTraP2 interpolated the bands from 110 k-points that symmetry leaves distinct, and misses further points near the edges by about 1 meV.", "Each mass is that of one parabolic band with as many holes and the same conductivity or Seebeck coefficient. Those are of the holes alone, and count the undoped crystal's own among them.", "While one sign of carrier conducts, the coefficient depends on how the relaxation time changes with energy, and not on its length. The second set of values has scattering in proportion to the density of states, which in doped crystals missed measurements by more, nearly always falling short, and sometimes had the wrong sign.", "The highest power factor is sought among the dopings of 10¹⁷ to 10²¹ per cm³ that give the coefficient the carriers' own sign, and leave the Fermi level within 0.5 eV of the gap.", "Doping only moves the Fermi level in the static crystal's bands, which is crude at 10²¹ per cm³. Phonon drag and polarons are left out, and whether the crystal can be so doped or so heated isn't calculated."], "caution": "Some of these results are doubtful; see the notes after them.", "values": {"net_doping_per_cm3": [1e+18, 1e+19, 1e+20, 1e+21], "seebeck_coefficient_microvolt_per_K": {"300 K": [23, 99, 118, 38], "600 K": [13, 37, 148, 74], "900 K": [7, 19, 110, 104]}, "seebeck_coefficient_with_scattering_by_density_of_states_microvolt_per_K": {"300 K": [-54, -3, 70, -1], "600 K": [-65, -54, 43, 20], "900 K": [-74, -70, -21, 42]}, "conductivity_over_relaxation_time_1e18_per_ohm_m_s": {"300 K": [1.9, 2.1, 9.1, 69], "600 K": [6.0, 6.0, 10, 66], "900 K": [11, 11, 13, 62]}, "undoped_seebeck_coefficient_microvolt_per_K": {"300 K": 13, "600 K": 10, "900 K": 6}, "undoped_seebeck_coefficient_with_scattering_by_density_of_states_microvolt_per_K": {"300 K": -60, "600 K": -66, "900 K": -74}, "undoped_conductivity_over_relaxation_time_1e18_per_ohm_m_s": {"300 K": 1.8, "600 K": 6.0, "900 K": 12}, "undoped_carriers_of_each_sign_per_cm3": {"300 K": 9.1e+18, "600 K": 3.1e+19, "900 K": 6.4e+19}, "fermi_level_below_the_valence_band_top_eV": {"300 K": [-0.02, 0.0, 0.07, 0.3], "600 K": [-0.03, -0.02, 0.05, 0.29], "900 K": [-0.05, -0.05, 0.01, 0.27]}, "conductivity_mass_in_electron_masses": {"300 K": [0.3, 0.3, 0.31, 0.41], "600 K": [0.33, 0.33, 0.34, 0.43], "900 K": [0.36, 0.36, 0.37, 0.45]}, "seebeck_mass_in_electron_masses": {"300 K": [0.94, 0.95, 0.98, 1.3], "600 K": [1.0, 1.0, 1.0, 1.3], "900 K": [1.1, 1.1, 1.1, 1.3]}, "highest_power_factor_over_relaxation_time_1e10_W_per_m_K2_s": {"300 K": 13, "600 K": 38, "900 K": 68}, "doping_at_that_power_factor_per_cm3": {"300 K": 1e+20, "600 K": 5e+20, "900 K": 8e+20}, "seebeck_coefficient_at_that_power_factor_microvolt_per_K": {"300 K": 108, "600 K": 101, "900 K": 112}, "gap_of_these_bands_eV": 0.02}, "structure": {"cell": {"a": 4.189}, "sites": [["Sr", "1a", 0, 0, 0], ["B", "6f", 0.2035, 0.5, 0.5]], "relaxed_in": "r²SCAN", "starting_structure": "a measured one from the Crystallography Open Database"}, "ground_state": {"method": "r²SCAN", "program": "dft", "energy_above_hull_meV_per_atom": 0, "magnetic_order": "none"}, "notes_on_the_results": {"notes": ["The undoped crystal's own electrons and holes change the coefficient by 10 μV/K or more up to 10¹⁹ per cm³ at 300 K, up to 10²⁰ at 600 K and up to 10²⁰ at 900 K, and the second set's often at heavier doping and lower temperature too. Those values hang on the gap, and on giving electrons and holes the same relaxation time. r²SCAN usually makes a gap too narrow. HSE06 gives these bands a gap of 0.41 eV.", "The bands have a gap of 0.02 eV, against a gap or overlap of under 0.05 eV without spin–orbit coupling. A narrow gap or an overlap can change much with the method, and these results with it.", "Within 0.3 eV of their top, the valence bands have maxima at X (3 valleys). Valleys with a barrier of under 15 meV between them count as one.", "If the real crystal has a gap, even HSE06 may leave it too narrow or closed, since the structure was relaxed without one, which can move the bonds that set it.", "The undoped values hang on the gap, and the coefficient above all on the assumption that electrons and holes have the same relaxation time. At 300, 600 and 900 K the two sets disagree even in its sign, so the bands alone don't settle it.", "The remaining notes are on the crystal's structure and ground state.", "The ground state's bands, in r²SCAN, touch or overlap only slightly, and that functional can close a real gap."]}, "run_times": {"this_property": ["r²SCAN+SOC single point with band energies, 4 runs (7 atoms, 256 k-points): from 7 s (bands at 17 k-points) to 11 s (bands at 54 k-points) on 4 vCPUs (AMD EPYC), summing to 36 s.", "BoltzTraP2, band interpolation and Boltzmann transport (7 atoms, 4 bands, 110 irreducible k-points): 9 s on 4 vCPUs (AMD EPYC).", "BoltzTraP2, band interpolation and search for valleys (7 atoms, 4 bands, 110 irreducible k-points): 9 s on 4 vCPUs (AMD EPYC).", "Together these used 3.6 vCPU-minutes."]}}